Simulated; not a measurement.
{"formula": "PbIn2PaBr8", "space_group": "P2/m", "property": "refractive index and optical absorption", "method": {"name": "r²SCAN+rVV10 by independent particles, moved to HSE06's gap, without excitons, local fields, phonons or spin–orbit coupling", "program": "dft", "known_error": "We have no test on magnets, and in our tests on 54 other crystals with direct gaps over 1.2 eV, it missed the refractive index measured below the gap by 3% on average."}, "notes": ["Spin–orbit coupling, which is left out, splits a partly filled f shell, and may change the gap and this spectrum markedly.", "The onsets share the error of HSE06's gap. We have no test on such magnets, and in our tests on four magnetic dioxides of actinides HSE06 missed the measured gap by 0.3 eV on average.", "Coordinates of k are in the reciprocal axes of the conventional cell.", "The remaining notes are on the crystal's structure and ground state.", "Few compounds of Pa have been made, so a missing competing phase is likelier than usual.", "A partly filled 5f shell has several states in r²SCAN, and a calculation can end in one that is up to 0.1 eV per atom above the lowest, with another gap and another ranking of the magnetic orders.", "r²SCAN puts the filled 5f levels of protactinium too high and the empty ones too low, so the real gap may be much wider than r²SCAN's, as it was by 1.5 to 2 eV in our tests of three dioxides.", "With spin–orbit coupling a gap in r²SCAN+rVV10 is usually too narrow, so it needn't be nearer the real one than the gap without.", "r²SCAN+rVV10 can choose the wrong magnetic order, or give one to a crystal that really has none."], "caution": "Some of these results are doubtful; see the notes after them.", "structure": {"cell": {"a": 7.396, "b": 8.835, "c": 6.948, "beta": 93.95}, "sites": [["Pb", "1a", 0, 0, 0], ["In", "2l", 0.5, 0.2454, 0.5], ["Pa", "1b", 0, 0.5, 0], ["Br", "2m", 0.2318, 0, 0.3678], ["Br", "2n", 0.1917, 0.5, 0.3525], ["Br", "4o", 0.2325, 0.2675, 0.8783]], "relaxed_in": "r²SCAN+rVV10", "starting_structure": "a calculated one from the Alexandria database"}, "values": {"refractive_index_at_long_wavelengths": 1.97, "electronic_permittivity": 3.87, "refractive_index_at_589_nm": 2.03, "refractive_index_at_589_nm_by_polarisation": {"at 35° from c": 1.96, "along b": 2.03, "at 39° from a": 2.11}, "birefringence_at_long_wavelengths": 0.125, "birefringence_at_589_nm": 0.144, "abbe_number": 20, "onset_of_direct_absorption_at_1_per_μm_eV": 3.74, "onset_above_band_gap_eV": 0.92, "onset_of_direct_absorption_at_10_per_μm_eV": 4.27, "direct_absorption_at_589_nm_per_μm": 0, "efficiency_of_an_ideal_solar_cell_0.5_μm_thick_by_direct_absorption_percent": 0.6}, "ground_state": {"method": "r²SCAN+rVV10", "program": "dft", "energy_above_hull_meV_per_atom": 68, "magnetic_order": "ferromagnetic", "kind_of_order_is_decided_in_this_method": false}, "notes_on_the_results": {"notes": ["Every transition is moved up by 1.71 eV, which makes the least direct gap 2.88 eV, as in HSE06. The band gap in HSE06 is 2.82 eV, and without a phonon or the flip of a spin nothing is absorbed between the two.", "The transition across r²SCAN+rVV10's least direct gap, at the zone-boundary point k = (0.5, 0, −0.5), is forbidden or nearly so: its Kane energy 2|p|²/m is under 0.01 eV. The first transition at that point whose mean Kane energy is 1 eV or more lies 2.28 eV higher.", "Direct absorption that is under 1 per μm, but can still matter in a thick piece, begins at the least direct gap of 2.88 eV.", "The polarisations' onsets lie close together: their spread, from where one reaches 1 per μm to where all do, is 0.03 eV.", "Up to 10 eV, the mean ε₂, smoothed by 0.1 eV, has peaks of 3.4 at 5.2 eV and 7.8 at 7.4 eV.", "Sunlight (AM1.5G) offers 2.9 mA/cm² above the band gap of 2.82 eV, of which a film 500 nm thick on a mirror, with no reflection at its front, absorbs 0.3 by direct transitions. With only the radiative loss of a perfect absorber with that gap, a film's efficiency would be 0.6%. That is as uncertain as the absorption near the edge.", "The shift exceeds the gap that it corrects, so the strength of the absorption near the edge is uncertain. Where that absorption is strong, the index is uncertain too, even at long wavelengths. In a magnet one shift for all transitions is crude, and those within an ion's own shell, which colour many such crystals, are missing. With Pb and Pa, spin–orbit coupling could lower the edge by anything from almost nothing to about 1.2 eV, and no value from this spectrum is corrected for that. If p, d or f levels of Pb and Pa form a band edge, spin–orbit coupling mixes them, which can brighten a weak or forbidden transition, though not one that parity forbids. r²SCAN+rVV10 misplaces the f levels of Pa, so the transitions from or to them are unreliable.", "The remaining notes are on the crystal's structure and ground state.", "The ground state's moments on protactinium are the spins alone, without the orbital moments that spin–orbit coupling brings. The real moments on protactinium, and their order, may be quite different, or they may vanish.", "The magnetic order is undecided, since the lowest states are too close to rank with confidence."]}, "run_times": {"this_property": ["HSE06 single point with band energies, 2 runs (12 atoms, 20 k-points, bands at 8 k-points, spin-polarised): 10 to 12 min each on 16 vCPUs (Intel Xeon).", "PBEsol+U single point, 2 runs (12 atoms, 8 k-points, spin-polarised): 19 to 35 s each on 4 vCPUs (Intel Xeon).", "PBEsol+U search for the lowest filling of the orbitals (12 atoms, 8 k-points, spin-polarised, light settings): 64 s on 4 vCPUs (Intel Xeon).", "r²SCAN+rVV10 single point with independent-particle optics, 2 runs (12 atoms, 112 k-points, spin-polarised): 83 s (1 k-point for the optics, 33 empty bands) and 15 min (89 empty bands, k·p interpolation between the k-points) on 16 vCPUs (Intel Xeon).", "Together these used 10 vCPU-hours."]}}